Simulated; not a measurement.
{"formula": "SrPd3Ga2", "space_group": "P6/mmm", "property": "relaxed structure and formation energy", "method": {"name": "r²SCAN", "program": "dft", "known_error": "On alloys and other crystals with few anions or none in our tests, it missed measured formation enthalpies by 0.05 eV per atom and volumes by 1.5% on average. Its competing phases and elements may have used any of our builds. Put on one zero, their energies agreed within 0.13 meV per atom in nine of ten, but about one magnetic run in fifty ended in another state."}, "notes": ["A learned potential took the relaxation's first steps, and DFT finished it. No distortion of lower symmetry was looked for, except any that an order of spins or orbitals brings, so the crystal may be unstable against one.", "The hull is built from a list of measured and predicted phases of these elements, in the same method. Most of those were relaxed by a learned potential and then loosely by DFT, which in a few left the potential's cell as it was.", "In our tests the cohesive energies of 22 transition metals missed by 0.4 eV per atom on average, and a compound carries its elements' errors in proportion.", "The states at the Fermi level are averaged over about 0.1 eV.", "The formation energy is relative to fcc Sr (ferromagnetic in r²SCAN, unlike the real metal; the moments lower that metal by about 8 meV per Sr atom), fcc Pd (ferromagnetic in r²SCAN, unlike the real metal; the moments lower that metal by about 10 meV per Pd atom) and α-Ga.", "Our list of phases has no other structure of this formula, so none was compared."], "structure": {"cell": {"a": 5.694, "c": 3.941}, "sites": [["Sr", "1a", 0, 0, 0], ["Pd", "3g", 0.5, 0, 0.5], ["Ga", "2c", "1/3", "2/3", 0]], "relaxed_in": "r²SCAN", "before_relaxation": {"source": "a calculated one from the Open Quantum Materials Database", "space_group": "P6/mmm", "cell": {"a": 5.742, "c": 3.993}, "sites": [["Sr", "1a", 0, 0, 0], ["Pd", "3g", 0.5, 0, 0.5], ["Ga", "2c", "1/3", "2/3", 0]]}}, "values": {"formation_energy_eV_per_atom": -0.812, "energy_above_hull_meV_per_atom": 0, "cohesive_energy_eV_per_atom": 4.11, "band_gap_eV": 0.0, "states_at_fermi_level_per_eV_per_atom": 0.19, "unenhanced_sommerfeld_coefficient_mJ_per_K2_per_mol_of_atoms": 0.44, "density_g_per_cm3": 8.2, "volume_Å3_per_atom": 18.44, "magnetic_order": "none", "dimensions_of_bonding": 3, "is_polar": false, "nearest_neighbours_Å": {"Pd–Ga": 2.57, "Sr–Ga": 3.29}, "neighbours": {"Sr": "6 Ga at 3.29 Å, 12 Pd at 3.46 Å and 2 Sr at 3.94 Å", "Pd": "4 Ga at 2.57 Å, 4 Pd at 2.85 Å and 4 Sr at 3.46 Å", "Ga": "6 Pd at 2.57 Å, 3 Sr at 3.29 Å and 3 Ga at 3.29 Å"}, "lowest_mixture_of_other_formulas": [{"formula": "Sr2Pd5Ga4", "space_group": "Fmmm", "share_of_atoms": 0.367, "formation_energy_eV_per_atom": -0.763, "structure_is_from": "Alexandria"}, {"formula": "SrPd6Ga4", "space_group": "P-6m2", "share_of_atoms": 0.367, "formation_energy_eV_per_atom": -0.743, "structure_is_from": "Alexandria"}, {"formula": "SrPd2Ga", "space_group": "R-3m", "share_of_atoms": 0.267, "formation_energy_eV_per_atom": -0.76, "structure_is_by_analogy": true}], "energy_above_that_mixture_meV_per_atom": -58}, "notes_on_the_results": {"notes": ["The relaxed crystal is itself among the listed phases, one from OQMD.", "No lower state came from starting with parallel spins."]}, "run_times": {"relaxation_and_ground_state": ["The learned potential PET-MAD, first guess at the structure, which DFT may not use (6 atoms): 10 s on 4 vCPUs (Intel Xeon).", "r²SCAN single point, 5 runs (6 atoms): from 6 s (324 k-points, light settings) to 12 s (324 k-points, spin-polarised, light settings) on 4 vCPUs (AMD EPYC), summing to 45 s.", "r²SCAN relaxation (6 atoms, 490 k-points, 5 steps): 14 s on 4 vCPUs (AMD EPYC).", "r²SCAN relaxation (6 atoms, 1,053 k-points, 4 steps): 8 s on 16 vCPUs (AMD EPYC).", "r²SCAN single point with band energies (6 atoms, 490 k-points, bands at 185 k-points): 18 s on 4 vCPUs (AMD EPYC).", "Together these used 7.9 vCPU-minutes."]}}